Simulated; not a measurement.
{"formula": "AlCrV2O6", "space_group": "R3", "property": "magnetic ordering temperature, exchange couplings and magnons", "method": {"name": "r²SCAN linear response, with a classical Monte Carlo", "program": "The DFT code and UppASD 6.0.2"}, "notes": ["The spins are turned slightly, with all the electrons free to relax, and the energy is mapped on E = −Σ J e·e over pairs of unit vectors, so a positive J favours parallel spins.", "In a ferrimagnet the Curie–Weiss temperature describes only the susceptibility far above the transition, and says little about the transition itself.", "The response leaves out the U with which the crystal was relaxed.", "The Curie–Weiss temperature is much rougher than an ordering temperature, and can have the wrong sign where couplings compete.", "A coupling's neighbours are the number of such pairs that an atom of its first site has, on average.", "An element's sites are numbered as they come in the structure.", "The remaining notes are on the crystal's structure and ground state.", "In our tests on oxides, the gap in r²SCAN with a U missed measured ones by 0.5 eV on average, and was about as often too wide as too narrow.", "r²SCAN+U can choose the wrong magnetic order, or give one to a crystal that really has none."], "caution": "Some of these results are doubtful; see the notes after them.", "structure": {"cell": {"a": 4.967, "c": 13.514}, "sites": [["Al", "3a", 0, 0, 0], ["Cr", "3a", 0, 0, 0.4971], ["V", "3a", 0, 0, 0.2954], ["V", "3a", 0, 0, 0.7969], ["O", "9b", 0.0333, 0.6871, 0.0651], ["O", "9b", 0.0413, 0.3627, 0.5688]], "relaxed_in": "r²SCAN+U (U = 1 eV on Cr and 1 eV on V)", "starting_structure": "a calculated one from the Alexandria database"}, "values": {"curie_temperature_K": 179, "mean_field_temperature_K": 299, "curie_weiss_temperature_K": -129, "model_keeps_the_order": true, "magnon_bandwidth_meV": 114, "spin_wave_stiffness_meV_Å2": 577, "exchange_stiffness_pJ_per_m": 2.4, "mean_spins_with_what_they_induce_μB": {"Cr": 2.82, "V1": 1.9, "V2": 1.92}, "chief_couplings": [{"pair": "Cr–V1", "distance_Å": 2.73, "neighbours": 1, "spins": "opposed", "J_meV": -0.17}, {"pair": "Cr–V1", "distance_Å": 3.38, "neighbours": 3, "spins": "opposed", "J_meV": 1.2}, {"pair": "Cr–V2", "distance_Å": 2.9, "neighbours": 3, "spins": "opposed", "J_meV": -23.6}, {"pair": "Cr–V2", "distance_Å": 4.05, "neighbours": 1, "spins": "opposed", "J_meV": -0.37}, {"pair": "V1–V2", "distance_Å": 3.63, "neighbours": 3, "spins": "parallel", "J_meV": 7.1}, {"pair": "V1–V2", "distance_Å": 3.66, "neighbours": 3, "spins": "parallel", "J_meV": 6.0}, {"pair": "Cr–Cr", "distance_Å": 4.97, "neighbours": 6, "spins": "parallel", "J_meV": -0.5}, {"pair": "V1–V1", "distance_Å": 4.97, "neighbours": 6, "spins": "parallel", "J_meV": -1.1}]}, "ground_state": {"method": "r²SCAN+U", "program": "dft", "energy_above_hull_meV_per_atom": 27, "magnetic_order": "ferrimagnetic"}, "notes_on_the_results": {"notes": ["In this calculation it is an insulator, with a gap of 0.43 eV. That is judged on a k-mesh, between whose points so narrow a gap may close.", "All of one atom's couplings add up to: Cr +64.6, V1 +30.0, V2 +109 meV. In such a sum each counts as positive where it favours this order. The model fades them out between 7 and 14 Å, and each sum is of the faded ones, though the chief couplings are given whole. In the model, parallel spins lie 45 meV per spin above this order, with the structure held.", "In the model this order is stable against every small turn, so no spiral, canting or other order lies lower.", "The magnons are from linear spin-wave theory without anisotropy. Their stiffness is the geometric mean of three principal values that run from 330 to 760 meV Å².", "The response is on a k-mesh of 343 points, with a smearing of 0.05 eV.", "With the same couplings, quantum spins that all had one S would have mean-field and Curie–Weiss temperatures (S + 1)/S times as large as these classical ones. But the model's moments differ in size, and if the real spins do too, no such factor holds.", "For Cr, Mn, Fe and Ni, r²SCAN's couplings are usually too strong (judging by Alaei et al., arXiv:2504.15764). Classical spins order too low, which partly hides that in the temperature."]}, "run_times": {"this_property": ["r²SCAN single point (10 atoms, 196 k-points, spin-polarised, light settings): 22 s on 4 vCPUs (AMD EPYC).", "r²SCAN single point with exchange couplings (10 atoms, 7×7×7 k-mesh, spin-polarised): 5.9 min on 4 vCPUs (Intel Xeon).", "UppASD, classical Heisenberg Monte Carlo temperature scan with the model's ground state and spin waves (3 spins and 555 couplings per cell, supercells of some thousands of spins): 2.6 min on 2 vCPUs (AMD EPYC).", "Together these used 30 vCPU-minutes."]}}